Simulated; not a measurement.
{"series": "Ions by the loss of OH from Al(OH)ₙ, in the gas", "what_changes": "the number of OH ligands, n", "about": "These values are gathered from the members' own records, and the series may have further members that aren't given here. A pair of members is compared in the methods that have both. The methods disagree on it if two put it in opposite orders, each by more than any stated margin, and it's otherwise too close to tell if one is within that margin. Signs are counted likewise. A percentage is null where the mean size is within the margin. Agreement between methods doesn't show that they're right.", "quantities": [{"quantity": "the threshold at 0 K of dissociative attachment, with the electron on what is lost, in eV", "methods_and_checks": ["A threshold is the least energy that an electron has to bring for the parts at rest, with no barrier or resonance calculated, and a negative one means that the step gives out energy. Single points in PySCF, in a triple-zeta basis with diffuse functions (quadruple zeta for CCSD(T)), on ωB97X-D3(BJ) structures, with a shared spin–orbit shift and, unless the value is vertical, zero-point energy. A member may never have been made. Each ion has the lowest form that any start reached. Other isomers weren't searched for, and may lie lower. Thresholds of attachment aren't checked against measurements."], "members": [{"member": "e⁻ + Al(OH) → Al + OH⁻", "ωB97M-V": 3.97, "PBE0-D3(BJ)": 3.82, "r²SCAN-D4": 3.84, "B2GP-PLYP-D3(BJ)": 3.84, "CCSD(T)": 3.84}, {"member": "e⁻ + Al(OH)2 → Al(OH) + OH⁻", "ωB97M-V": 1.46, "PBE0-D3(BJ)": 1.78, "r²SCAN-D4": 1.96, "B2GP-PLYP-D3(BJ)": 1.65, "CCSD(T)": 1.58}, {"member": "e⁻ + Al(OH)3 → Al(OH)2 + OH⁻", "ωB97M-V": 3.86, "PBE0-D3(BJ)": 3.68, "r²SCAN-D4": 3.67, "B2GP-PLYP-D3(BJ)": 3.76, "CCSD(T)": 3.78}], "agreement": {"margin": 0.05, "all methods": {"on_each_member's_sign": {"agree": 3, "disagree": 0}, "on_each_pair's_order": {"agree": 3, "disagree": 0}}, "PBE0-D3(BJ) against ωB97M-V": {"on_each_member's_sign": {"agree": 3, "disagree": 0}, "on_each_pair's_order": {"agree": 3, "disagree": 0}, "mean_difference": -0.00333, "mean_absolute_difference_as_percent_of_the_mean_size": 7.0, "mean_absolute_difference_in_changes_between_members_as_percent_of_their_mean_size": 19.9}, "r²SCAN-D4 against ωB97M-V": {"on_each_member's_sign": {"agree": 3, "disagree": 0}, "on_each_pair's_order": {"agree": 3, "disagree": 0}, "mean_difference": 0.06, "mean_absolute_difference_as_percent_of_the_mean_size": 8.8, "mean_absolute_difference_in_changes_between_members_as_percent_of_their_mean_size": 27.5}, "B2GP-PLYP-D3(BJ) against ωB97M-V": {"on_each_member's_sign": {"agree": 3, "disagree": 0}, "on_each_pair's_order": {"agree": 3, "disagree": 0}, "mean_difference": -0.0133, "mean_absolute_difference_as_percent_of_the_mean_size": 4.5, "mean_absolute_difference_in_changes_between_members_as_percent_of_their_mean_size": 12.7}, "CCSD(T) against ωB97M-V": {"on_each_member's_sign": {"agree": 3, "disagree": 0}, "on_each_pair's_order": {"agree": 3, "disagree": 0}, "mean_difference": -0.03, "mean_absolute_difference_as_percent_of_the_mean_size": 3.6, "mean_absolute_difference_in_changes_between_members_as_percent_of_their_mean_size": 10.0}}}, {"quantity": "the threshold at 0 K of dissociative ionisation, in eV", "methods_and_checks": ["A threshold is the least energy that an electron has to bring for the parts at rest, with no barrier or resonance calculated, and a negative one means that the step gives out energy. Single points in PySCF, in a triple-zeta basis with diffuse functions (quadruple zeta for CCSD(T)), on ωB97X-D3(BJ) structures, with a shared spin–orbit shift and, unless the value is vertical, zero-point energy. A member may never have been made. Each ion has the lowest form that any start reached. Other isomers weren't searched for, and may lie lower. The check that follows covers only the members that are marked as within it. On 16 measured thresholds of dissociative ionisation (of halomethanes, three hydrides and three carbonyls), ωB97M-V is off by a mean of 0.25 eV (2.1%), which passes the limit of 3% that was set beforehand, as do its trends."], "members": [{"member": "e⁻ + Al(OH) → Al⁺ + OH + 2 e⁻", "ωB97M-V": 11.34, "PBE0-D3(BJ)": 11.48, "r²SCAN-D4": 11.61, "B2GP-PLYP-D3(BJ)": 11.46, "CCSD(T)": 11.59}, {"member": "e⁻ + Al(OH)2 → Al(OH)⁺ + OH + 2 e⁻", "ωB97M-V": 12.23, "PBE0-D3(BJ)": 12.25, "r²SCAN-D4": 12.29, "B2GP-PLYP-D3(BJ)": 12.25, "CCSD(T)": 12.33}, {"member": "e⁻ + Al(OH)3 → Al(OH)2⁺ + OH + 2 e⁻", "note": "Al(OH)2⁺ keeps 2 imaginary modes, of up to 89i cm⁻¹, which pushing the atoms that way didn't remove.", "ωB97M-V": 12.71, "PBE0-D3(BJ)": 12.65, "r²SCAN-D4": 12.7, "B2GP-PLYP-D3(BJ)": 12.72, "CCSD(T)": 12.81}], "agreement": {"margin": 0.05, "all methods": {"on_each_member's_sign": {"agree": 3, "disagree": 0}, "on_each_pair's_order": {"agree": 3, "disagree": 0}}, "PBE0-D3(BJ) against ωB97M-V": {"on_each_member's_sign": {"agree": 3, "disagree": 0}, "on_each_pair's_order": {"agree": 3, "disagree": 0}, "mean_difference": 0.0333, "mean_absolute_difference_as_percent_of_the_mean_size": 0.6, "mean_absolute_difference_in_changes_between_members_as_percent_of_their_mean_size": 14.6}, "r²SCAN-D4 against ωB97M-V": {"on_each_member's_sign": {"agree": 3, "disagree": 0}, "on_each_pair's_order": {"agree": 3, "disagree": 0}, "mean_difference": 0.107, "mean_absolute_difference_as_percent_of_the_mean_size": 0.9, "mean_absolute_difference_in_changes_between_members_as_percent_of_their_mean_size": 20.4}, "B2GP-PLYP-D3(BJ) against ωB97M-V": {"on_each_member's_sign": {"agree": 3, "disagree": 0}, "on_each_pair's_order": {"agree": 3, "disagree": 0}, "mean_difference": 0.05, "mean_absolute_difference_as_percent_of_the_mean_size": 0.4, "mean_absolute_difference_in_changes_between_members_as_percent_of_their_mean_size": 8.0}, "CCSD(T) against ωB97M-V": {"on_each_member's_sign": {"agree": 3, "disagree": 0}, "on_each_pair's_order": {"agree": 3, "disagree": 0}, "mean_difference": 0.15, "mean_absolute_difference_as_percent_of_the_mean_size": 1.2, "mean_absolute_difference_in_changes_between_members_as_percent_of_their_mean_size": 10.9}}}, {"quantity": "the threshold at 0 K of dissociative attachment, with the electron on what remains, in eV", "methods_and_checks": ["A threshold is the least energy that an electron has to bring for the parts at rest, with no barrier or resonance calculated, and a negative one means that the step gives out energy. Single points in PySCF, in a triple-zeta basis with diffuse functions (quadruple zeta for CCSD(T)), on ωB97X-D3(BJ) structures, with a shared spin–orbit shift and, unless the value is vertical, zero-point energy. A member may never have been made. Each ion has the lowest form that any start reached. Other isomers weren't searched for, and may lie lower. Thresholds of attachment aren't checked against measurements."], "members": [{"member": "e⁻ + Al(OH) → Al⁻ + OH", "ωB97M-V": 5.36, "PBE0-D3(BJ)": 4.89, "r²SCAN-D4": 4.87, "B2GP-PLYP-D3(BJ)": 5.28, "CCSD(T)": 5.19}, {"member": "e⁻ + Al(OH)3 → Al(OH)2⁻ + OH", "ωB97M-V": 4.06, "PBE0-D3(BJ)": 3.94, "r²SCAN-D4": 4.06, "B2GP-PLYP-D3(BJ)": 4.16, "CCSD(T)": 4.1}], "agreement": {"margin": 0.05, "all methods": {"on_each_member's_sign": {"agree": 2, "disagree": 0}, "on_each_pair's_order": {"agree": 1, "disagree": 0}}, "PBE0-D3(BJ) against ωB97M-V": {"on_each_member's_sign": {"agree": 2, "disagree": 0}, "on_each_pair's_order": {"agree": 1, "disagree": 0}, "mean_difference": -0.295, "mean_absolute_difference_as_percent_of_the_mean_size": 6.3, "mean_absolute_difference_in_changes_between_members_as_percent_of_their_mean_size": 26.9}, "r²SCAN-D4 against ωB97M-V": {"on_each_member's_sign": {"agree": 2, "disagree": 0}, "on_each_pair's_order": {"agree": 1, "disagree": 0}, "mean_difference": -0.245, "mean_absolute_difference_as_percent_of_the_mean_size": 5.2, "mean_absolute_difference_in_changes_between_members_as_percent_of_their_mean_size": 37.7}, "B2GP-PLYP-D3(BJ) against ωB97M-V": {"on_each_member's_sign": {"agree": 2, "disagree": 0}, "on_each_pair's_order": {"agree": 1, "disagree": 0}, "mean_difference": 0.01, "mean_absolute_difference_as_percent_of_the_mean_size": 1.9, "mean_absolute_difference_in_changes_between_members_as_percent_of_their_mean_size": 13.8}, "CCSD(T) against ωB97M-V": {"on_each_member's_sign": {"agree": 2, "disagree": 0}, "on_each_pair's_order": {"agree": 1, "disagree": 0}, "mean_difference": -0.065, "mean_absolute_difference_as_percent_of_the_mean_size": 2.2, "mean_absolute_difference_in_changes_between_members_as_percent_of_their_mean_size": 16.2}}}]}